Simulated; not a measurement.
{"material": "amorphous Al₇₃Ca₁₆B₁₁ oxynitride with 7% N", "family": "silicate glasses and oxynitrides", "design": {"base": "Al", "second": "Ca", "second_percent": 16, "third": "B", "third_percent": 11, "fourth": null, "fourth_percent": 0, "nitrogen": 7}, "nominal_atomic_percent": {"Al": 30.78, "B": 4.64, "Ca": 6.75, "N": 4.05, "O": 53.79}, "method": "One cell of this glass, which learned potentials quenched from the melt and DFT then relaxed. One cell's values scatter about the glass's. Springs kept the hot anions from pairing. So fast a quench leaves more disorder than a real glass has, and the composition may really crystallise or unmix. VASP then calculated the cells in r²SCAN+rVV10 at one k-point, without spin. A cell counts as relaxed if no force is over 0.15 eV/Å. A learned potential proposes how the ions follow a strain or a field, and directions in which it slides are pinned. That can leave one cell's modulus a fifth too high. The moduli are Voigt's averages, an upper bound. Neighbours are counted within 1.32 times the cation's usual distance to its three nearest anions, and their means are over the cations. The mean bond length averages each kind of bond's median. The formation energy is from the elements' crystals and molecules, whose runs had their own cutoff and k-meshes, with no correction. The electrons' responses are plain r²SCAN's. The spectrum is of independent electrons on a finer mesh, with the empty bands raised by HSE06's shift. Tauc's line is fitted where α is 30,000 to 200,000 per cm, and no gap is given where it ends well below the cells' lowest transitions. The index is at 633 nm, from ε∞ in a finite field, with that spectrum's dispersion.", "check_against_measurements": {"summary": "Against measurements on dense films and bulk glasses of oxides and oxynitrides, this method's mean error, and its root-mean-square error in a change, were: density 1% low and 5% (45 cases); Young's modulus 18% low and 21% (29 cases); index 1% high and 3% (34 cases); dielectric constant κ 3% low and 37% (76 cases); Tauc gap 13% low and 23% (31 cases, and 1 with no value). Over amorphous materials of all sorts, they were 1% high and 2% for 50 bond lengths, and 1% high and 13% for 53 coordination numbers. No formation energy or thermal conductivity was compared.", "properties": {"density": {"bar": "met", "least_change_taken_as_resolved": "12%"}, "Young's modulus": {"bar": "missed, with an error in a change of 21% (23% among films), against a bar of 11% and 64% for predicting no change", "least_change_taken_as_resolved": "26%"}, "refractive index": {"bar": "missed, with an error in a change of 4.1% among films, against a bar of 3.5% and 19% for predicting no change", "least_change_taken_as_resolved": "7%"}, "dielectric constant κ": {"bar": "missed, with an error in a change of 37% (45% among films), against a bar of 15% and 90% for predicting no change", "least_change_taken_as_resolved": "57%"}, "Tauc gap": {"bar": "missed, with an error in a change of 23%, against a bar of 9% and 39% for predicting no change", "least_change_taken_as_resolved": "26%"}, "mean bond length": {"bar": "missed, with an error in a change of 2.7% among films, against a bar of 2% and 22% for predicting no change", "least_change_taken_as_resolved": "4%"}, "mean coordination number": {"bar": "missed, with an error in a change of 13% (15% among films), against a bar of 10% and 69% for predicting no change", "least_change_taken_as_resolved": "17%"}}}, "atoms_in_the_cell": {"Al": 31, "B": 5, "Ca": 6, "N": 4, "O": 54}, "density_g_per_cm3": 3.001, "youngs_modulus_gpa": 123.689, "mean_coordination": 4.667, "mean_bond_length_angstrom": 1.916, "formation_energy_ev_per_atom": -3.024, "static_dielectric_constant": 8.275, "refractive_index": 1.702, "tauc_gap_ev": 5.088, "bulk_modulus_gpa": 96.115, "shear_modulus_gpa": 48.109, "electronic_dielectric_constant": 2.846, "hse06_gap_between_levels_at_gamma_ev": 4.732, "failures": [], "structure_from_the_learned_potential": {"cubic_cell_side_angstrom": 10.425, "positions_angstrom": {"Al": [[4.463, 1.586, 6.463], [6.805, 4.518, 0.853], [4.993, 8.311, 2.81], [4.035, 5.293, 2.446], [9.613, 3.59, 0.897], [0.954, 5.515, 5.832], [9.453, 7.637, 7.478], [5.766, 4.204, 8.366], [2.834, 3.385, 7.713], [9.665, 0.841, 9.039], [6.277, 6.851, 7.083], [8.887, 4.737, 3.57], [8.946, 9.573, 3.076], [2.21, 7.708, 6.873], [3.603, 0.69, 3.426], [9.885, 8.496, 0.18], [7.317, 7.3, 4.672], [7.824, 7.229, 2.011], [8.252, 4.977, 6.35], [2.971, 3.412, 5.026], [8.481, 5.905, 9.587], [4.499, 9.025, 5.545], [0.269, 6.735, 2.79], [3.057, 6.57, 4.598], [1.42, 3.834, 2.354], [2.921, 4.828, 10.008], [10.231, 4.017, 8.911], [5.687, 1.618, 1.448], [3.197, 10.252, 8.181], [0.439, 10.218, 6.644], [7.48, 2.099, 9.468]], "B": [[8.045, 1.86, 3.194], [4.276, 7.161, 8.899], [4.567, 9.91, 0.298], [1.042, 9.988, 3.806], [6.985, 2.442, 6.791]], "Ca": [[6.021, 3.626, 4.283], [2.644, 8.058, 0.751], [7.003, 8.9, 9.913], [10.323, 2.503, 5.382], [1.819, 0.905, 0.806], [7.391, 9.947, 6.272]], "N": [[3.377, 9.99, 9.986], [5.848, 7.894, 5.721], [8.965, 7.671, 9.237], [9.273, 2.571, 9.691]], "O": [[7.028, 4.712, 9.482], [3.732, 7.031, 2.88], [8.214, 4.127, 1.853], [6.683, 1.79, 2.911], [4.664, 9.711, 3.85], [6.439, 7.411, 3.026], [7.409, 6.349, 0.641], [0.058, 4.903, 2.543], [1.348, 6.362, 4.154], [4.53, 10.223, 6.855], [0.553, 6.978, 6.88], [4.202, 3.406, 6.449], [1.746, 3.043, 3.817], [2.703, 6.032, 6.27], [6.388, 2.534, 8.074], [0.56, 7.509, 1.2], [4.024, 1.547, 1.978], [7.898, 0.421, 8.915], [0.828, 0.25, 4.978], [9.437, 9.278, 6.869], [2.08, 10.33, 2.948], [5.712, 0.267, 0.278], [8.511, 8.792, 1.46], [3.122, 1.599, 7.794], [0.174, 9.019, 3.373], [8.897, 0.855, 2.86], [7.979, 8.987, 4.37], [8.075, 6.928, 6.529], [5.508, 4.611, 2.009], [3.741, 1.708, 4.821], [0.073, 10.112, 10.151], [3.512, 7.865, 8.063], [6.277, 1.641, 5.938], [1.798, 9.445, 7.408], [9.216, 5.083, 7.918], [8.079, 3.121, 6.478], [1.652, 3.752, 6.313], [8.542, 2.909, 3.929], [3.649, 6.455, 9.935], [3.772, 4.82, 4.13], [6.472, 2.716, 0.358], [6.347, 5.112, 6.995], [0.008, 1.26, 7.487], [1.635, 4.084, 8.972], [9.797, 4.836, 5.28], [4.118, 4.044, 8.977], [0.7, 2.737, 1.236], [9.876, 5.044, 10.325], [5.654, 7.218, 8.734], [4.782, 8.778, 1.147], [2.951, 8.271, 5.29], [8.962, 6.696, 3.221], [7.43, 5.345, 4.62], [2.71, 4.721, 1.372]]}}, "structure_relaxed_by_dft": {"cubic_cell_side_angstrom": 10.43, "positions_angstrom": {"Al": [[4.483, 1.605, 6.425], [6.796, 4.528, 0.856], [4.915, 8.302, 2.739], [4.025, 5.294, 2.435], [9.606, 3.598, 0.881], [0.965, 5.537, 5.837], [9.461, 7.629, 7.489], [5.798, 4.192, 8.357], [2.859, 3.454, 7.663], [9.677, 0.845, 9.04], [6.267, 6.832, 7.049], [8.917, 4.78, 3.554], [8.945, 9.569, 3.099], [2.243, 7.686, 6.947], [3.587, 0.682, 3.41], [9.867, 8.52, 0.195], [7.292, 7.319, 4.637], [7.82, 7.248, 1.993], [8.27, 4.992, 6.344], [2.964, 3.397, 4.993], [8.487, 5.911, 9.594], [4.5, 9.048, 5.508], [0.303, 6.817, 2.809], [3.072, 6.577, 4.623], [1.398, 3.83, 2.376], [2.973, 4.732, 10.058], [10.249, 4.025, 8.909], [5.701, 1.619, 1.479], [3.189, 10.387, 8.154], [0.468, 10.205, 6.668], [7.489, 2.092, 9.482]], "B": [[8.062, 1.885, 3.219], [4.294, 7.015, 9.025], [4.537, 9.949, 0.31], [1.034, 9.97, 3.819], [7.014, 2.431, 6.779]], "Ca": [[6.021, 3.682, 4.303], [2.527, 8.111, 0.261], [6.988, 8.89, 9.91], [10.342, 2.5, 5.362], [1.814, 0.932, 0.841], [7.417, 9.919, 6.294]], "N": [[3.421, 10.169, 9.928], [5.82, 7.878, 5.696], [8.969, 7.68, 9.251], [9.28, 2.575, 9.686]], "O": [[7.032, 4.714, 9.489], [3.736, 6.996, 2.937], [8.226, 4.154, 1.835], [6.698, 1.826, 2.93], [4.634, 9.7, 3.811], [6.424, 7.493, 2.976], [7.393, 6.364, 0.629], [0.086, 4.958, 2.557], [1.35, 6.406, 4.198], [4.519, 10.235, 6.841], [0.577, 6.974, 6.928], [4.23, 3.427, 6.392], [1.709, 3.003, 3.827], [2.743, 6.027, 6.301], [6.42, 2.528, 8.069], [0.583, 7.557, 1.185], [4.022, 1.541, 1.969], [7.906, 0.411, 8.937], [0.81, 0.22, 4.996], [9.465, 9.271, 6.883], [2.051, 10.354, 2.962], [5.762, 0.189, 0.416], [8.518, 8.816, 1.464], [3.105, 1.667, 7.703], [0.168, 8.982, 3.391], [8.903, 0.85, 2.929], [7.986, 8.986, 4.397], [8.068, 6.942, 6.544], [5.52, 4.614, 2.037], [3.741, 1.698, 4.799], [0.098, 10.112, 10.145], [3.296, 7.659, 8.381], [6.298, 1.621, 5.935], [1.841, 9.446, 7.449], [9.214, 5.086, 7.925], [8.097, 3.126, 6.45], [1.657, 3.78, 6.292], [8.574, 2.955, 3.915], [3.85, 6.291, 10.141], [3.74, 4.797, 4.116], [6.465, 2.707, 0.357], [6.365, 5.093, 6.974], [0.026, 1.249, 7.491], [1.662, 4.087, 8.977], [9.806, 4.868, 5.283], [4.139, 4.027, 8.93], [0.662, 2.739, 1.262], [9.888, 5.051, 10.324], [5.622, 7.209, 8.682], [4.575, 8.756, 1.093], [2.957, 8.272, 5.362], [8.97, 6.727, 3.193], [7.441, 5.392, 4.599], [2.725, 4.616, 1.399]]}}, "run_times": ["melt and quench on the learned potential PET-MAD-S 1.6 (with VASP's single points, to correct its pressure), 6 runs (97 to 102 atoms): 5,254 to 6,479 s each on 4 vCPUs (AMD EPYC).", "r²SCAN+rVV10 relaxation in VASP, 6 runs (97 to 102 atoms): 223 to 808 s each on 16 vCPUs (AMD EPYC, Intel Xeon).", "r²SCAN response to a field in VASP, 4 runs (100 to 102 atoms): 791 to 1,341 s each on 16 vCPUs (AMD EPYC, Intel Xeon).", "r²SCAN+rVV10 force constants in VASP, 4 runs (100 to 102 atoms): 423 to 632 s each on 16 vCPUs (AMD EPYC, Intel Xeon).", "r²SCAN+rVV10 elastic constants in VASP, 6 runs (97 to 102 atoms): 592 to 1,063 s each on 16 vCPUs (AMD EPYC, Intel Xeon).", "HSE06 levels in VASP, 4 runs (100 to 102 atoms): 82 to 234 s each on 16 vCPUs (AMD EPYC, Intel Xeon).", "r²SCAN optical spectrum in VASP, 4 runs (100 to 102 atoms): 334 to 978 s each on 16 vCPUs (AMD EPYC)."]}